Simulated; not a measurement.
{"formula": "AgBiSCl2", "space_group": "Cmcm", "property": "point defect", "of": {"defect": "S vacancy"}, "method": {"name": "HSE06 supercell at one k-point, with the atoms held where r²SCAN left them after a search in PBEsol, and corrected for its size", "program": "VASP 6.6.1, with our DFT code for the band gap and the permittivities, and pydefect 0.10.1 for the correction", "known_error": "Seven anion vacancies' levels were 0.5 eV from measured ones on average."}, "notes": ["Only the nearest neighbours are listed, so longer bonds may be left out.", "The remaining notes are on the crystal's structure and ground state.", "r²SCAN puts Cu's and Ag's filled d levels too high, so such a compound's gap is typically 1 to 2 eV too narrow, and can close.", "With spin–orbit coupling a gap in r²SCAN is usually too narrow, so it needn't be nearer the real one than the gap without."], "caution": "Some of these results are doubtful; see the notes after them.", "structure": {"cell": {"a": 4.022, "b": 13.846, "c": 8.741}, "sites": [["Ag", "4a", 0, 0, 0], ["Bi", "4c", 0, 0.2911, 0.25], ["S", "4c", 0, 0.9186, 0.25], ["Cl", "8f", 0, 0.3427, 0.5614]], "relaxed_in": "r²SCAN", "starting_structure": "a measured one from the Crystallography Open Database"}, "values": {"host_band_gap_eV": 1.96, "stable_charges": [2, 0, -2], "further_charges_may_be_stable": true, "transition_levels": [{"charges": "+2/0", "above_valence_band_eV": 1.29, "below_conduction_band_eV": 0.67}, {"charges": "0/-2", "above_valence_band_eV": 1.37, "below_conduction_band_eV": 0.59}]}, "ground_state": {"method": "r²SCAN", "program": "our DFT code", "energy_above_hull_meV_per_atom": 0, "magnetic_order": "none"}, "notes_on_the_results": {"notes": ["Charges from +2 to −2 were calculated, in a supercell of 50 atoms whose images lie 11.3 Å apart. There, at one mean-value k-point, away from Γ, VASP relaxed 13 defect structures with PBEsol, and then, with r²SCAN, the best at each charge that the defect held. A relaxation stops, often at its first step in the second functional, once it is predicted to gain under 4 meV more in the first or 8 meV in the second, and that gain is counted. One that runs out of steps may have up to 50 meV left. The size correction (after Kumagai and Oba) uses a static permittivity taken as 14 to 166 by axis. In our DFT code's perturbation theory with r²SCAN a polar vibration is too near zero in frequency to fix the permittivity, and that vibration is taken as real and very soft.", "VASP then ran HSE06 on six of the defect's structures and on the perfect cell, with the atoms held. Those are the states that were stable in r²SCAN or might become so, and the hybrid hasn't tested any other charge. The valence-band top is the perfect cell's highest level, moved by r²SCAN's step from its k-point to the true top, and the gap of 2.0 eV is HSE06's by our DFT code. These values leave out spin–orbit coupling, which narrows the ground state's gap by 0.39 eV.", "As the Fermi level rises through the gap, the defect's charge goes from +2 to 0, then −2. (+2/0) lies 1.29 eV above the valence-band top and 0.67 eV below the conduction-band bottom. It takes more than one electron at once, but there the charge +1 lies 0.06 eV higher, so near that a negative U isn't shown. (0/−2) lies 1.37 eV above the valence-band top and 0.59 eV below the conduction-band bottom. It takes more than one electron at once, but there the charge −1 lies 0.01 eV higher, so near that a negative U isn't shown.", "Counting from the valence-band top, the study from r²SCAN's energies, in the same gap, has (+2/+1) at 1.15 eV; (+1/−1) at 1.23 eV; (−1/−2) at 1.36 eV. That study's energy at a charge of +1 isn't plain r²SCAN's, whose self-interaction tends to spread a carrier. The trapped electron's energy is taken from its orbital, as calculated in the same structure without that carrier. Not all of that study's levels are settled.", "At a charge of +2, one Ag atom nearby moves 1.0 Å away from the site, and then has 1 S at 2.37 Å and 2 Cl at 2.52 Å, while one other Ag atom moves 1.0 Å away from the site. At a charge of 0, one Ag atom nearby moves 1.1 Å away from the site, and then has 1 S at 2.36 Å and 2 Cl at 2.52 to 2.56 Å, while one other Ag atom moves 1.1 Å away from the site. At a charge of −2, one Bi atom nearby moves 1.3 Å towards the site, and then has 2 Cl at 2.77 to 2.91 Å, 2 Ag at 2.83 to 2.91 Å, 1 Bi at 3.09 Å and 1 S at 3.13 Å.", "With self-interaction taken out, the study in r²SCAN traps an electron 0.81 eV from the conduction-band bottom, at a charge of +1. Methods can differ by half an eV or more on such a carrier, even on one structure.", "The study in r²SCAN has these doubts, which the hybrid hasn't tested. With the Fermi level at the valence-band top, Cl on S's site and a distant vacancy of Cl together cost 0.9 eV less, so there this vacancy may turn into such a pair."]}, "run_times": {"this_property": ["Our DFT code, r²SCAN single point, 2 runs (10 atoms): 8 s (40 k-points) and 18 s (162 k-points) on 4 vCPUs (AMD EPYC).", "Our DFT code, HSE06 single point with band energies (10 atoms, 81 k-points, bands at 2 k-points): 68 s on 16 vCPUs (AMD EPYC).", "Our DFT code, r²SCAN single point with band energies (10 atoms, 96 k-points, bands at 4 k-points): 12 s on 4 vCPUs (Intel Xeon).", "Our DFT code, r²SCAN DFPT Γ-point phonons, permittivity and Born charges with their ground state (10 atoms, 120 k-points, further k-points of its own for the field's response): 61 s on 16 vCPUs (AMD EPYC).", "Our DFT code, r²SCAN DFPT Γ-point phonons with their ground state (10 atoms, 400 k-points): 73 s on 16 vCPUs (AMD EPYC).", "pydefect, finite-size charge corrections, 23 runs: 2 to 7 s each on 4 vCPUs (AMD EPYC), summing to 72 s.", "Its runs, timed or not, include those on the perfect crystal, and the semilocal search for the defect's structures."]}}